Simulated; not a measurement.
{"formula": "AlVO4", "space_group": "I-4", "property": "piezoelectric response", "method": {"name": "r²SCAN, from the Berry phases and stresses of strained cells, the Born charges and the vibrations at Γ, at 0 K", "program": "dft", "known_error": "In our tests of r²SCAN on three crystals like wurtzite, d₃₃ was 2 to 20% from the measured one, and a soft crystal's coefficients, or those whose electrons' and atoms' parts largely cancel, can be much further off."}, "notes": ["The coefficients are the independent ones of one domain, in Voigt's notation, with x along a and y in the plane of a and b. e is for a held strain, and d for a free crystal. Both change sign in the inverted crystal.", "The remaining notes are on the crystal's structure and ground state.", "In our tests on thirteen oxides of pentavalent V, the gap in r²SCAN was from 13% narrower than the measured one to 30% wider, and more often wider."], "caution": "Some of these results are doubtful; see the notes after them.", "structure": {"cell": {"a": 5.547, "c": 7.937}, "sites": [["Al", "2a", 0, 0, 0], ["V", "2c", 0, 0.5, 0.25], ["O", "8g", 0.0439, 0.2536, 0.1267]], "relaxed_in": "r²SCAN", "starting_structure": "a calculated one from the Alexandria database"}, "values": {"largest_longitudinal_e_C_per_m2": null, "largest_longitudinal_d_pC_per_N": null, "largest_shear_d_pC_per_N": null, "size_of_hydrostatic_d_pC_per_N": null, "largest_longitudinal_g_mV_m_per_N": null, "largest_thickness_coupling_k2_percent": null, "largest_shear_thickness_coupling_k2_percent": null, "largest_clamped_film_e31f_C_per_m2": null, "largest_harvesting_figure_GPa": null, "e_C_per_m2": null, "d_pC_per_N": null}, "ground_state": {"method": "r²SCAN", "program": "dft", "energy_above_hull_meV_per_atom": 40, "magnetic_order": "none"}, "notes_on_the_results": {"notes": ["The numbers that follow are only as calculated, and are too unsure to count as results. A small error in the forces would change the coefficients e by more than a quarter, mostly through the vibration at 44 cm⁻¹. That vibration's kinetic energy is 99% O.", "Piezoelectric stress coefficients, with x along a and y in the plane of a and b: e₁₄ = −0.01, e₁₅ = −0.13, e₃₁ = −0.36 and e₃₆ = 0.06 C/m². Strain coefficients, for a free crystal, as calculated but too unsure to count: d₁₄ = −4.3, d₁₅ = −43.1, d₃₁ = −5.4 and d₃₆ = 2.5 pC/N.", "Elastic constants, with the atoms free and no field: C₁₁ = 38.5, C₁₂ = −26.9, C₁₃ = 3.0, C₃₃ = 44.7, C₄₄ = 3.0, C₆₆ = 15.7 and C₁₆ = −1.7 GPa.", "The longitudinal e is largest in size along (x, y, z) = (0.82, 0.00, 0.58), at −0.24 C/m². Of that, −0.19 comes from the electrons with the atoms held, and −0.05 from the atoms' shifts.", "A plate's most nearly longitudinal thickness vibration has a coupling k² of up to 5.8%, with the plate's normal along (x, y, z) = (0.77, 0.00, 0.64). Along it, the static permittivity with the cell held is 4.4, and the stiffness against stretching is 25 GPa. A shear thickness vibration's k² is too unsure to count as a result, since a small error in the forces would change it by more than a quarter.", "In a film that its substrate holds in the plane, the transverse coefficient e₃₁,f, which is the charge on its faces for a stretch in the plane, is up to 0.36 C/m² in size, with the film's normal along c. With that normal, e₃₁,f is −0.36 C/m² for a stretch along (x, y, z) = (1.00, −0.08, 0.00), against +0.36 for one across that. Of the −0.36, −0.13 comes from the electrons with the atoms held, and −0.23 from the atoms' shifts, to which the vibration at 569 cm⁻¹ (61% Al and 30% V, by kinetic energy) gives −0.31. The harvesting figure e₃₁,f²/ε is up to 3.4 GPa, with the normal along c, where the film's relative permittivity is 4.4.", "The strain coefficients d are too unsure to count one by one, since together they would change by more than a quarter with C₁₁, C₂₂, … C₆₆ each 1 GPa stiffer and the vibrations stiffer by their likely error. Most of that change comes from the vibrations, the lowest of which is at 44 cm⁻¹. So stiffened, the largest longitudinal d would be 7.5 pC/N, a plate's largest voltage coefficient g would be 178 mV m/N and the largest shear coefficient would be 14.2 pC/N. The crystal isn't polar, so an equal pressure on all sides gives no polarisation.", "Those oversensitive figures came out as follows: the shear k² 12.3%, the largest longitudinal d 18.7 pC/N, a plate's largest g 421.3 mV m/N and the largest shear coefficient 43.4 pC/N.", "The remaining notes are on the crystal's structure and ground state.", "The crystal lies 40 meV per atom above another structure of this formula, one from the Materials Project in space group P-1."]}, "run_times": {"this_property": ["r²SCAN DFPT Γ-point phonons, permittivity and Born charges with their ground state (6 atoms, 4×4×4 k-mesh, further k-points of its own for the field's response): 26 s on 4 vCPUs (Intel Xeon).", "r²SCAN single point with Berry-phase polarisation, 5 runs (6 atoms, 5×5×5 k-mesh): 8 to 18 s each on 4 vCPUs (Intel Xeon), summing to 61 s.", "Together these used 5.8 vCPU-minutes."]}}